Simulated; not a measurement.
{"material": "amorphous SiO₂/largely crystalline HfO₂ with an oxide layer of 75% Be and 25% Ge", "family": "dipole layers between amorphous silica and largely crystalline hafnia", "design": {"dopant": "Be", "codopant": "Ge", "share": 25}, "added_cations_1e14_per_cm2": {"Be": 5.44, "Ge": 1.81}, "method": "Learned potentials made this structure. NEP89 quenched the two films, and PET-MAD relaxed them, and then, with every mass set to 25 u, melted the middle of the stack at 5000 K, held it at 3200 K for 4.5 ps, cooled it to 1400 K in 9 ps and then to 100 K, and relaxed it. r²SCAN at 500 eV (PAW, Γ point, dipole correction) then relaxed it for up to 12 steps, towards 0.12 eV/Å. Atoms tagged 0 stayed where the potentials put them, and those tagged 2 moved as one body. The undoped stacks' and crystalline oxides' values were calculated beforehand in the DFT code, with the same PAW files. A threshold shift is the vacuum step of a blank, which is the same stack with a layer of HfO₂, less this stack's.", "check_against_measurements": "This method missed its check: for six elements, differences between mean shifts were 0.32 V off, where 0.25 was allowed and predicting no change gives 0.44. That supports a large change's direction, and not its size. The other quantities are unchecked. No measured shift was compared for Be. No measured shift was compared for Ge.", "limits": "There is no silicon channel, gate metal or fixed charge, and the layer was put at the interface by hand. The potentials have no explicit long-range electrostatics. PET-MAD's energies favour large dipoles more than r²SCAN's do, so it probably exaggerates differences between layers. The slab's free faces can set its gap. The melt's height is fixed by an assumed volume for each oxide, which the added thickness mostly repeats.", "note": "This is one small glass. Its step scatters from glass to glass by 0.6 to 1.2 V, depending on the layer, so only the mean of many is a prediction. A state's shares are as the DFT code divides it among the atoms, and another division would give other shares.", "zero_of_the_shifts": "The blank only adds HfO₂ to HfO₂, which should shift nothing, yet its vacuum step lies 0.26 ± 0.05 V from that of the stack with no layer, for an unknown cause. So the zero of these shifts is unsure by about that much, and those from the blank were mostly more negative than the measured ones.", "threshold_shift_of_all_cells_V": {"mean": 0.095, "standard_error": 0.079, "cells": 124, "mean_from_the_stack_with_no_layer": 0.355}, "r2SCAN": {"vacuum_step_hafnia_less_silica_eV": 0.055, "slab_gap_eV": 3.681, "highest_filled_state_shares": {"O": 0.96, "Si": 0.0, "Hf": 0.04, "Be": 0.0, "Ge": 0.0}, "lowest_empty_state_shares": {"O": 0.58, "Si": 0.22, "Hf": 0.13, "Be": 0.02, "Ge": 0.04}, "threshold_shift_V": -0.939, "largest_force_left_eV_per_angstrom": 0.096, "dopants": {"Be": {"effective_coordination_number": 2.93, "oxygen_bond_angstrom": 1.56, "share_of_its_oxygens_on_Si": 0.08, "share_of_its_oxygens_on_Hf": 0.85}, "Ge": {"effective_coordination_number": 3.99, "oxygen_bond_angstrom": 1.752, "share_of_its_oxygens_on_Si": 0.25, "share_of_its_oxygens_on_Hf": 0.62}}, "Si_O_Si_bridges": 46, "oxygens_on_one_Si": 4, "O_O_bonds": 0}, "structure_from_the_learned_potentials": {"cell_angstrom": [10.5, 10.5, 28.0], "elements": "O Si O O O O Si O O O Si O O Si O O Si Si Si O O Si O O O Si Si O Si O O O Si O O Si Si O O Si O Si O Si O O O O Si Si O O Si O O Si O O Si O O O O O O O Si O O O Si O O O Hf O O O O O Hf O O Hf O O Hf O O O Hf O O O Hf O O O Hf O Hf O O O O O O O O O O O Hf O O Hf Hf Hf O O Hf O O Hf Hf Hf Hf Hf Hf Hf O O O Hf Hf Hf O O O O O O Hf O Be Be O O O Be O Ge Be O Be O Be O O O Ge O", "tags": "010010001011001101110100101100110100100110001000000100100001011101101111112212221112112212212112212111222112122222112122222121222111111121111212111111111111111111", "positions_angstrom": [[7.891, 5.193, 6.349], [7.77, 2.519, 11.156], [6.822, 0.282, 8.079], [1.609, 0.13, 8.029], [2.73, 1.265, 9.597], [0.536, 1.276, 5.908], [8.693, 3.921, 7.013], [8.406, 7.182, 8.05], [3.554, 0.967, 14.44], [0.491, 7.145, 7.943], [8.619, 5.046, 10.009], [8.07, 1.8, 9.734], [2.058, 3.404, 5.399], [9.74, 7.282, 8.989], [7.391, 6.1, 10.306], [6.948, 8.77, 9.953], [4.563, 2.6, 8.288], [9.927, 8.621, 11.446], [1.828, 6.657, 11.608], [4.63, 6.911, 9.906], [5.439, 8.671, 7.782], [0.944, 0.565, 11.499], [3.94, 5.146, 5.26], [1.858, 6.798, 5.67], [2.112, 6.452, 10.01], [4.308, 0.776, 5.959], [4.645, 6.577, 11.493], [10.22, 10.11, 12.025], [6.03, 9.64, 8.933], [7.02, 7.79, 5.876], [5.953, 7.352, 12.064], [3.834, 2.669, 12.353], [7.302, 1.797, 8.345], [9.878, 8.662, 9.811], [4.41, 7.724, 5.514], [0.564, 7.515, 6.346], [7.192, 7.573, 11.028], [9.622, 7.086, 5.718], [4.414, 2.258, 5.21], [4.711, 3.442, 11.242], [6.21, 2.881, 11.337], [1.221, 1.483, 8.832], [6.127, 2.892, 8.385], [3.434, 6.524, 5.996], [3.294, 7.158, 12.194], [3.928, 3.719, 7.333], [5.436, 10.142, 5.602], [4.317, 1.161, 7.551], [8.194, 6.815, 6.47], [3.628, 3.622, 5.744], [8.135, 2.38, 7.061], [0.678, 7.746, 11.954], [0.884, 2.815, 6.328], [3.536, 6.479, 7.606], [0.291, 1.32, 10.138], [1.424, 10.497, 6.408], [8.848, 4.271, 8.574], [2.868, 0.084, 5.671], [5.616, 8.594, 6.165], [8.605, 3.928, 11.153], [0.703, 9.109, 6.089], [4.734, 4.99, 11.73], [1.278, 1.631, 12.664], [4.83, 10.255, 9.89], [10.112, 3.799, 6.24], [4.14, 3.223, 9.761], [3.263, 7.166, 9.062], [1.507, 2.741, 7.844], [2.943, 8.768, 9.059], [9.879, 6.067, 10.049], [3.184, 10.194, 9.865], [2.209, 10.049, 11.202], [9.847, 4.303, 14.658], [5.877, 8.41, 15.502], [10.11, 0.553, 21.26], [8.362, 9.937, 20.973], [1.642, 3.201, 17.483], [6.61, 9.615, 22.785], [8.361, 7.213, 20.781], [8.358, 1.964, 20.774], [4.479, 7.018, 15.726], [3.108, 5.729, 14.935], [10.107, 5.846, 19.158], [4.859, 8.468, 22.362], [1.005, 9.978, 14.764], [6.105, 5.519, 15.697], [1.358, 8.469, 22.366], [1.358, 4.691, 20.976], [6.828, 3.17, 18.394], [4.859, 9.938, 20.971], [8.359, 3.215, 22.36], [10.024, 2.949, 19.046], [8.36, 4.688, 20.974], [0.518, 7.209, 15.034], [8.524, 7.064, 18.602], [3.11, 1.922, 22.73], [3.114, 7.174, 22.738], [6.695, 6.182, 19.104], [6.609, 5.802, 21.265], [9.197, 9.302, 14.853], [7.446, 9.478, 15.893], [3.112, 8.429, 16.102], [4.857, 4.69, 20.975], [6.606, 7.174, 22.733], [6.608, 1.923, 22.728], [3.11, 1.074, 19.168], [9.146, 2.795, 16.817], [4.855, 7.215, 20.778], [1.15, 5.544, 16.716], [4.857, 1.964, 20.774], [10.106, 1.921, 22.733], [1.359, 9.939, 20.973], [3.109, 0.553, 21.259], [1.356, 7.217, 20.784], [7.115, 3.095, 14.783], [8.266, 1.776, 18.519], [8.361, 8.467, 22.364], [1.077, 5.333, 14.412], [3.108, 9.615, 22.786], [1.356, 1.966, 20.776], [4.858, 3.215, 22.36], [10.111, 9.614, 22.789], [10.106, 7.172, 22.742], [3.126, 4.25, 16.484], [10.109, 5.805, 21.268], [1.206, 1.701, 18.697], [1.357, 3.217, 22.362], [6.611, 0.552, 21.258], [3.108, 5.805, 21.267], [5.601, 1.483, 15.319], [7.882, 8.616, 17.591], [6.697, 0.288, 14.173], [6.618, 0.705, 19.178], [10.176, 4.463, 17.727], [6.153, 4.952, 17.697], [4.95, 1.745, 18.646], [6.608, 4.363, 22.788], [4.218, 5.918, 17.361], [4.718, 3.353, 15.279], [4.436, 3.548, 17.912], [10.008, 0.351, 18.934], [10.108, 4.362, 22.79], [2.677, 10.268, 15.935], [3.107, 4.363, 22.79], [0.706, 7.116, 16.63], [0.117, 8.642, 14.829], [9.215, 1.339, 14.516], [8.236, 1.545, 12.269], [0.057, 8.147, 17.605], [10.088, 0.094, 14.615], [8.387, 5.458, 17.32], [2.676, 2.23, 13.544], [0.226, 9.625, 18.003], [7.138, 0.883, 16.652], [6.005, 4.188, 14.996], [2.044, 3.383, 14.717], [7.946, 0.921, 13.547], [8.494, 8.018, 11.915], [1.351, 0.094, 17.384], [1.384, 5.367, 12.471], [8.86, 2.96, 15.104], [4.412, 0.782, 16.84]]}, "structure_after_r2SCAN": {"cell_angstrom": [10.5, 10.5, 28.0], "elements": "O Si O O O O Si O O O Si O O Si O O Si Si Si O O Si O O O Si Si O Si O O O Si O O Si Si O O Si O Si O Si O O O O Si Si O O Si O O Si O O Si O O O O O O O Si O O O Si O O O Hf O O O O O Hf O O Hf O O Hf O O O Hf O O O Hf O O O Hf O Hf O O O O O O O O O O O Hf O O Hf Hf Hf O O Hf O O Hf Hf Hf Hf Hf Hf Hf O O O Hf Hf Hf O O O O O O Hf O Be Be O O O Be O Ge Be O Be O Be O O O Ge O", "tags": "010010001011001101110100101100110100100110001000000100100001011101101111112212221112112212212112212111222112122222112122222121222111111121111212111111111111111111", "positions_angstrom": [[7.891, 5.193, 6.349], [7.826, 2.501, 11.162], [6.822, 0.282, 8.079], [1.609, 0.13, 8.029], [2.724, 1.244, 9.602], [0.536, 1.276, 5.908], [8.693, 3.921, 7.013], [8.406, 7.182, 8.05], [3.755, 0.548, 14.331], [0.491, 7.145, 7.943], [8.634, 5.03, 10.015], [8.091, 1.791, 9.722], [2.058, 3.404, 5.399], [9.74, 7.282, 8.989], [7.396, 6.072, 10.296], [6.934, 8.755, 9.957], [4.563, 2.6, 8.288], [9.94, 8.538, 11.47], [1.836, 6.567, 11.648], [4.613, 6.867, 9.917], [5.439, 8.671, 7.782], [0.961, 0.48, 11.481], [3.94, 5.146, 5.26], [1.858, 6.798, 5.67], [2.1, 6.439, 10.031], [4.308, 0.776, 5.959], [4.636, 6.515, 11.504], [10.242, 10.028, 12.043], [6.03, 9.64, 8.933], [7.02, 7.79, 5.876], [5.947, 7.294, 12.053], [3.958, 2.505, 12.346], [7.302, 1.797, 8.345], [9.904, 8.639, 9.836], [4.41, 7.724, 5.514], [0.564, 7.515, 6.346], [7.175, 7.542, 11.022], [9.622, 7.086, 5.718], [4.414, 2.258, 5.21], [4.744, 3.377, 11.252], [6.274, 2.903, 11.296], [1.221, 1.483, 8.832], [6.127, 2.892, 8.385], [3.434, 6.524, 5.996], [3.294, 7.095, 12.217], [3.928, 3.719, 7.333], [5.436, 10.142, 5.602], [4.317, 1.161, 7.551], [8.194, 6.815, 6.47], [3.628, 3.622, 5.744], [8.135, 2.38, 7.061], [0.656, 7.63, 12.002], [0.884, 2.815, 6.328], [3.536, 6.479, 7.606], [0.298, 1.278, 10.144], [1.424, 10.497, 6.408], [8.848, 4.271, 8.574], [2.868, 0.084, 5.671], [5.616, 8.594, 6.165], [8.671, 3.905, 11.15], [0.703, 9.109, 6.089], [4.702, 4.925, 11.732], [1.415, 1.479, 12.652], [4.822, 10.249, 9.871], [10.112, 3.799, 6.24], [4.148, 3.183, 9.771], [3.252, 7.138, 9.073], [1.507, 2.741, 7.844], [2.963, 8.741, 9.001], [9.884, 6.059, 10.039], [3.179, 10.162, 9.826], [2.192, 9.944, 11.131], [10.113, 3.845, 14.709], [6.102, 7.918, 15.354], [10.389, -0.124, 21.229], [8.642, 9.26, 20.942], [1.936, 2.653, 17.5], [6.89, 8.938, 22.754], [8.64, 6.537, 20.75], [8.637, 1.287, 20.743], [4.737, 6.512, 15.746], [3.38, 5.275, 14.917], [10.376, 5.225, 19.123], [5.138, 7.791, 22.331], [1.234, 9.537, 14.677], [6.369, 5.034, 15.684], [1.638, 7.792, 22.335], [1.638, 4.014, 20.945], [7.111, 2.567, 18.371], [5.138, 9.261, 20.94], [8.638, 2.538, 22.329], [10.306, 2.351, 19.021], [8.639, 4.012, 20.943], [0.783, 6.771, 15.081], [8.804, 6.46, 18.564], [3.39, 1.245, 22.698], [3.393, 6.497, 22.707], [6.98, 5.548, 19.079], [6.889, 5.126, 21.234], [9.445, 8.833, 14.813], [7.678, 8.925, 15.836], [3.37, 7.948, 16.068], [5.136, 4.013, 20.944], [6.885, 6.498, 22.702], [6.888, 1.246, 22.697], [3.388, 0.447, 19.126], [9.447, 2.171, 16.785], [5.135, 6.538, 20.747], [1.424, 5.032, 16.71], [5.136, 1.287, 20.743], [10.385, 1.244, 22.702], [1.638, 9.262, 20.942], [3.388, -0.124, 21.228], [1.635, 6.54, 20.752], [7.374, 2.621, 14.848], [8.533, 1.178, 18.512], [8.64, 7.79, 22.333], [1.331, 4.916, 14.432], [3.387, 8.938, 22.755], [1.635, 1.289, 20.745], [5.137, 2.538, 22.329], [10.39, 8.937, 22.758], [10.386, 6.495, 22.711], [3.392, 3.748, 16.512], [10.388, 5.128, 21.237], [1.486, 1.11, 18.674], [1.637, 2.54, 22.331], [6.89, -0.125, 21.227], [3.387, 5.128, 21.236], [5.865, 0.996, 15.266], [8.094, 7.961, 17.476], [6.941, -0.118, 14.051], [6.889, 0.086, 19.138], [10.468, 3.86, 17.699], [6.434, 4.354, 17.668], [5.217, 1.134, 18.611], [6.888, 3.686, 22.756], [4.497, 5.373, 17.369], [4.967, 2.872, 15.265], [4.714, 2.963, 17.898], [10.281, -0.257, 18.913], [10.388, 3.685, 22.759], [2.924, 9.775, 15.861], [3.386, 3.686, 22.758], [0.96, 6.598, 16.663], [0.372, 8.194, 14.804], [9.455, 0.904, 14.374], [8.263, 1.517, 12.278], [0.282, 7.578, 17.657], [10.298, -0.366, 14.52], [8.67, 4.858, 17.285], [2.891, 1.87, 13.539], [0.486, 9.065, 17.988], [7.357, 0.303, 16.602], [6.252, 3.706, 14.995], [2.281, 2.976, 14.755], [8.143, 0.619, 13.439], [8.486, 7.97, 11.902], [1.606, -0.478, 17.327], [1.459, 5.239, 12.479], [9.13, 2.476, 15.098], [4.639, 0.256, 16.748]]}, "run_times": ["melt and quench of 2 cells with the learned potential PET-MAD, 64 runs (162 atoms): 2,275 to 5,627 s each on 4 vCPUs (AMD EPYC, Intel Xeon).", "r²SCAN relaxation, 128 runs (162 atoms): 109 to 960 s each on 16 vCPUs (AMD EPYC, Intel Xeon).", "HSE06 single point, 4 runs (162 atoms): 334 to 816 s each on 16 vCPUs (AMD EPYC, Intel Xeon)."]}